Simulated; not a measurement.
{"formula": "PbMoO4", "space_group": "I4_1/a", "property": "the electronic and static permittivities, Born charges and optical vibrations at Γ", "method": {"name": "the dielectric response, starting from the crystal as relaxed in r²SCAN", "program": "our DFT code", "run_in": "r²SCAN", "as_run": ["Our DFT code calculated the response to a field and the vibrations at Γ by perturbation theory in r²SCAN, for the relaxed crystal."], "by_quantity": ["birefringence: r²SCAN, of the electrons alone, at long wavelengths; in size", "refractive index: r²SCAN, of the electrons alone, at long wavelengths"], "in_general": "Perturbation theory gives the electronic permittivity and, except in most magnets, the Born charges. Where it can't take the ground state's functional, another stands in. Harmonic vibrations give the ions' part. Against measurements, r²SCAN's electronic permittivity was typically 5% off (HSE06's 2%), at worst 31% high or 66% low, and the top frequency 3%. Across 120 crystals, r²SCAN's static permittivity was typically 4% off below 20, and 21% above. Our DFT code gives the electrons' response and force constants. A repeat uses VASP. Our own scripts take slopes where runs give only forces or Berry phases, impose symmetry and sum rules, find the modes, and apply Gonze and Lee's formulas."}, "notes": ["Our DFT code calculated the response to a field and the vibrations at Γ by perturbation theory in r²SCAN, for the relaxed crystal."], "values": {"electronic_permittivity": 4.91, "static_permittivity": 28.4, "refractive_index": 2.217, "birefringence": 0.089, "lowest_optical_vibration_at_Γ_in_cm⁻¹": 60, "highest_vibration_at_Γ_without_the_longitudinal_shift_in_cm⁻¹": 884, "highest_vibration_at_Γ_with_the_longitudinal_shift_in_cm⁻¹": 893}, "structure": {"origin_choice": 2, "cell": {"a": 5.455, "c": 12.067}, "sites": [["Pb", "4a", 0, 0.25, 0.125], ["Mo", "4b", 0, 0.25, 0.625], ["O", "16f", 0.1385, 0.0165, 0.7063]], "relaxed_in": "r²SCAN", "starting_structure": "a measured one from the Crystallography Open Database"}, "notes_on_the_results": {"notes": ["Electronic permittivity ε∞, with the ions held: 5.04 in the plane of a and b and 4.65 along c, with a mean of 4.91. Well below the gap and above the vibrations, the mean gives a refractive index of 2.217, and the birefringence is 0.089, with the lower index for a field along c.", "Born charges in e, as means over directions: Pb +3.94, Mo +4.92, O −2.21 (principal values −4.20, −1.59 and −0.85).", "Static permittivity, with the ions free and the cell held: 28.0 in the plane of a and b and 29.3 along c, with a mean of 28.4. Of the 23.5 that the ions add to the mean, 13.2 comes from the vibration at 81 cm⁻¹ (kinetic energy 36% Pb, 35% O and 30% Mo) and 7.32 from that at 67 cm⁻¹ (43% Pb, 35% Mo and 22% O). The polar vibrations' mean frequency, weighted by what each adds and taken over inverse squares, is 80 cm⁻¹.", "Optical vibrations at Γ, without the longitudinal shift, run from 60 to 884 cm⁻¹, and number 33. The lowest one's kinetic energy is 96% Pb, and the highest one's 100% O. With the field that a long polar wave brings, the highest frequency in any direction is 893 cm⁻¹, and that vibration's kinetic energy is 79% O and 21% Mo."]}, "run_times": {"this_calculation": ["Our DFT code, r²SCAN DFPT Γ-point phonons, permittivity and Born charges with their ground state (12 atoms, 75 k-points, 144-point k-mesh for the field's response in a reduced basis): 3.1 min on 16 vCPUs (Intel Xeon)."]}}